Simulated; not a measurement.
{"formula": "C12H8N2O4S", "space_group": "C2/c", "property": "refractive index and optical absorption", "method": {"name": "r²SCAN+rVV10 by independent particles, moved to HSE06's gap, without excitons, local fields, phonons or spin–orbit coupling", "program": "dft", "known_error": "In our tests on three crystals of molecules or rare-gas atoms the refractive index was 6 to 9% too high, partly because their relaxed cells are denser than the measured ones."}, "notes": ["Local fields, which are strong in a molecule or a molecular ion, would lower the index most along its bonds, and can halve the birefringence, though they hardly changed a carbonate's.", "The onsets rest on HSE06's gap, which is too narrow in such crystals, and leave out excitons, which lower a real edge and so take back much of that error, or reverse it. In our two tests, that gap lay 0.3 and 0.4 eV above the measured edge of absorption.", "Coordinates of k are in the reciprocal axes of the conventional cell."], "caution": "The crystal's structure or ground state is in some doubt; see the notes after the results.", "values": {"refractive_index_at_long_wavelengths": 2.01, "electronic_permittivity": 4.04, "refractive_index_at_589_nm": 2.24, "refractive_index_at_589_nm_by_polarisation": {"at 36° from a": 1.71, "along b": 2.2, "at 45° from c": 2.7}, "birefringence_at_long_wavelengths": 0.644, "birefringence_at_589_nm": 0.995, "abbe_number": null, "onset_of_direct_absorption_at_1_per_μm_eV": 2.62, "onset_above_band_gap_eV": 0.0, "onset_of_direct_absorption_at_10_per_μm_eV": 2.74, "direct_absorption_at_589_nm_per_μm": 0, "efficiency_of_an_ideal_solar_cell_0.5_μm_thick_by_direct_absorption_percent": 9.5}, "structure": {"cell": {"a": 7.083, "b": 13.979, "c": 11.218, "beta": 99.36}, "sites": [["C", "8f", 0.0922, 0.1511, 0.0123], ["C", "8f", 0.153, 0.1777, 0.132], ["C", "8f", 0.1541, 0.465, 0.8421], ["C", "8f", 0.1563, 0.068, 0.9637], ["C", "8f", 0.2151, 0.4899, 0.963], ["C", "8f", 0.2219, 0.3814, 0.7948], ["H", "8f", 0.1011, 0.2431, 0.1667], ["H", "8f", 0.1073, 0.0504, 0.8699], ["H", "8f", 0.1615, 0.4456, 0.499], ["H", "8f", 0.1767, 0.362, 0.7011], ["O", "8f", 0.0734, 0.292, 0.5247], ["O", "8f", 0.13, 0.179, 0.6582], ["N", "8f", 0.0457, 0.2112, 0.5623], ["S", "4e", 0, 0.4559, 0.25]], "relaxed_in": "r²SCAN+rVV10", "starting_structure": "a measured one from the Crystallography Open Database"}, "ground_state": {"method": "r²SCAN+rVV10", "program": "dft", "energy_above_hull_meV_per_atom": 470, "magnetic_order": "none"}, "notes_on_the_results": {"notes": ["Every transition is moved up by 0.73 eV, which makes the least direct gap 2.62 eV, as in HSE06. That is also its band gap.", "The transition across r²SCAN+rVV10's least direct gap, at the zone-boundary point k = (0, 1, 0), is weak: its Kane energy 2|p|²/m is 0.87 eV, as a mean over polarisations. The first transition at that point whose mean Kane energy is 1 eV or more lies 2.87 eV higher.", "Some polarisation reaches 1 per μm at 2.62 eV, and at 2.82 eV all of them do, a spread of 0.20 eV. The first polarisation lies at 40° from c and the last at 38° from a, 83° apart.", "Up to 10 eV, the mean ε₂, smoothed by 0.1 eV, has peaks of 8.1 at 2.9 eV, 1.6 at 4.2 eV, 3.7 at 5.6 eV and 2.8 at 6.7 eV.", "The mean index rises by 0.4417 from 656 to 486 nm, for an Abbe number of 2.8, which doesn't count, since the crystal absorbs at or near those wavelengths.", "Sunlight (AM1.5G) offers 4.8 mA/cm² above the band gap of 2.62 eV, of which a film 500 nm thick on a mirror, with no reflection at its front, absorbs 4.5. With only the radiative loss of a perfect absorber with that gap, a film's efficiency would be 9.5%.", "The remaining notes are on the crystal's structure and ground state.", "Its volume ends 7% smaller than in the measured structure from which it began. The calculation leaves out thermal and zero-point expansion.", "In our tests on crystals of molecules, so narrow a gap in r²SCAN+rVV10 was typically 25 to 40% narrower than HSE06's, which may itself be too narrow."]}, "run_times": {"this_property": ["HSE06 single point with band energies (54 atoms, 24 k-points, bands at 3 k-points): 20 s on 32 vCPUs (AMD EPYC).", "r²SCAN+rVV10 single point with independent-particle optics (54 atoms, 30 k-points, 228 bands, k·p interpolation between the k-points): 19 s on 16 vCPUs (AMD EPYC).", "r²SCAN+rVV10 single point with independent-particle optics (54 atoms, 30 k-points, 1 k-point for the optics, 71 empty bands): 15 s on 16 vCPUs (AMD EPYC).", "Together these used 20 vCPU-minutes."]}}